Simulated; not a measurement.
{"formula": "Ca5FePb3", "space_group": "P6_3/mcm", "property": "electric field gradients and quadrupole couplings", "method": {"name": "r²SCAN", "program": "dft", "known_error": "In our tests on 74 crystals, none a known magnet or with a U, 83 quadrupole couplings lay typically 10% from the measured ones, but small ones can be far off, and in four salts with nearly degenerate d orbitals Fe's Mössbauer splittings were mostly 1.6 to 3 times too large."}, "notes": ["The gradients are for atoms at rest. Vzz is the tensor's principal value of largest size. A coupling is the size of eQVzz/h, for the isotope's tabulated quadrupole moment Q (Stone, IAEA, INDC(NDS)-0833, 2021). A site's number counts its element's sites in the structure's order.", "Spin–orbit coupling is left out, which can move the gradients at and beside Pb. In our tests it moved some heavy elements' by next to nothing, and Bi's in Bi₂Se₃ by over half.", "We haven't compared a gradient at Pb with measurement, so the known error doesn't cover it.", "The remaining notes are on the crystal's structure and ground state.", "r²SCAN puts the magnetic metals Cr, Fe and Co too low in energy beside many of their compounds, so one that has been made can seem unstable, most of all where that element is among its competing phases.", "r²SCAN can give a metal moments that are too large, or that the real one lacks, and can choose the wrong order."], "caution": "Some of these results are doubtful; see the notes after them.", "values": {"sites": {"Ca1": {"Vzz_1e21_V_per_m2": 0.63, "asymmetry": 0.08, "Vzz_axis": "along c (towards a neighbouring Ca)", "isotope": "43Ca", "quadrupole_coupling_size_MHz": 0.617, "highest_NQR_line_MHz": 0.132}, "Ca2": {"Vzz_1e21_V_per_m2": -1.08, "asymmetry": 0.57, "isotope": "43Ca", "quadrupole_coupling_size_MHz": 1.07, "highest_NQR_line_MHz": 0.221}, "Fe": {"Vzz_1e21_V_per_m2": 8.47, "asymmetry": 0.07}, "Pb": {"Vzz_1e21_V_per_m2": -43.0, "asymmetry": 0.28}}}, "structure": {"cell": {"a": 9.454, "c": 6.814}, "sites": [["Ca", "4d", "1/3", "2/3", 0], ["Ca", "6g", 0.2782, 0, 0.25], ["Fe", "2b", 0, 0, 0], ["Pb", "6g", 0.625, 0, 0.25]], "relaxed_in": "r²SCAN", "starting_structure": "a calculated one from the Materials Project"}, "ground_state": {"method": "r²SCAN", "program": "dft", "energy_above_hull_meV_per_atom": 245, "magnetic_order": "antiferromagnetic"}, "notes_on_the_results": {"notes": ["At Fe and Pb, a coarser mesh of k-points may change the gradient by up to a quarter, or by 0.04 × 10²¹ V/m² where it is small.", "The gradients are those of the magnetic state, whose order, uneven filling of the orbitals or slight distortion can give a site a gradient or an asymmetry that the structure's symmetry forbids. Where it makes a site's atoms differ, the largest is given. Vzz runs from −1.08 to +0.84 at Ca2. An NQR line leaves out the hyperfine field of that order, which would split it.", "The remaining notes are on the crystal's structure and ground state.", "In its magnetic order, a distortion shifts atoms by up to 0.01 Å, which is averaged out in the structure that is given."]}, "run_times": {"this_property": ["r²SCAN single point with electric field gradients, 2 runs (36 atoms, spin-polarised): 2.2 min (60 k-points) and 3.2 min (96 k-points) on 16 vCPUs (AMD EPYC)."]}}